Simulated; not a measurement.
{"formula": "Bi2W2O9", "space_group": "Pbcn", "property": "large polarons", "method": {"name": "r²SCAN, by Fröhlich's model and Feynman's solution of it, from the band masses, the Born charges and the vibrations at Γ", "program": "dft", "known_error": "In our tests on six simple semiconductors and halides, the electrons' coupling lay within 20% of the value that follows from measurements in five (listed by Devreese, arXiv:cond-mat/0004497) and was half of it in CuCl (whose measured phonon we took from memory), and holes, edges of d or f bands and compounds of Pb, Bi or Po weren't tested."}, "notes": ["Spin–orbit coupling is left out. Where an edge is made of the levels of Bi or W, other than s levels, it can change that carrier's mass severalfold, and the other values change with the mass.", "Masses are in electron masses, at the polar phonons' energy from each band edge, and α is the Fröhlich coupling. The model leaves out short-range forces, which can trap a carrier whatever its α.", "Here k is in the reciprocal vectors of the cell that is given."], "structure": {"cell": {"a": 23.837, "b": 5.437, "c": 5.458}, "sites": [["Bi", "8d", 0.1963, 0.2282, 0.134], ["W", "8d", 0.0764, 0.2543, 0.6666], ["O", "4c", 0, 0.6911, 0.25], ["O", "8d", 0.0655, 0.0423, 0.4256], ["O", "8d", 0.0879, 0.4695, 0.9937], ["O", "8d", 0.1514, 0.1809, 0.7269], ["O", "8d", 0.2498, 0.0121, 0.414]], "relaxed_in": "r²SCAN", "starting_structure": "a measured one from the Crystallography Open Database"}, "values": {"electron_frohlich_coupling": null, "electron_polaron_binding_meV": null, "electron_polaron_mass_m_e": null, "hole_frohlich_coupling": 4.09, "hole_polaron_binding_meV": 243, "hole_polaron_mass_m_e": 8.7, "mean_longitudinal_polar_phonon_meV": 56}, "ground_state": {"method": "r²SCAN", "program": "dft", "energy_above_hull_meV_per_atom": 0, "magnetic_order": "none"}, "notes_on_the_results": {"notes": ["ε∞ is 5.58 and ε₀ is 40.4, and 1/ε∞ − 1/ε₀, as a mean over directions, is 0.154. The longitudinal polar modes that screen most lie between 12 and 115 meV. One mean stands for them only roughly.", "Electrons, at a point near k = (0, 0.13, 0): by our interpolation, one of their bands is flat, or curves the other way, in some direction, so no mass is given, and the model isn't applied.", "Holes, at a point near k = (0, 0, 0.2): the conductivity mass is 3.2, and α uses ⟨√m⟩² = 2.5. Summed over the polar modes, α is 4.09, and with a mean phonon of 56 meV the length √(ħ/2mω) is 5.2 Å. The polaron is bound by 243 meV, and its mass is 8.7. So heavy a carrier, with so short a length, may really be a small polaron, which this model doesn't describe. The band is no ellipsoid, and by a rough estimate its warping could change the polaron's mass by a tenth to a fifth.", "Each band within 0.12 eV of an edge is calculated out to 0.4 Å⁻¹ from it, and interpolated smoothly between the calculated directions. The conductivity mass is from the carriers' mean squared speed in those bands, by Boltzmann's weights. Their kT is set to two fifths of the phonons' energy, so that a parabolic band's current would be carried at that energy.", "For the coupling and the range of masses, a band is taken as a parabola in each direction, which understates α and the polaron's mass where it flattens further out. Where it doesn't reach the phonons' energy, the parabola is fitted where it comes nearest to that, and is rough. In the coupling, a split-off band counts by its Boltzmann factor at 300 K, or is left out if it's over 0.04 eV away and flat in some direction. A polaron's mass is the conductivity mass times the factor that Feynman's whole solution gives for the ellipsoid that best fits its band.", "The remaining notes are on the crystal's structure and ground state.", "Without spin–orbit coupling, a wide gap in r²SCAN of an oxide of Bi is typically within about 10% of the measured edge of absorption."]}, "run_times": {"this_property": ["r²SCAN DFPT Γ-point phonons, permittivity and Born charges with their ground state (52 atoms, 24 k-points, further k-points of its own for the field's response): 6.8 min on 16 vCPUs (AMD EPYC).", "r²SCAN single point with band energies, 5 runs (52 atoms, 18 k-points): from 14 s (bands at 1 k-point) to 92 s (bands at 169 k-points) on 16 vCPUs, summing to 4.2 min.", "Together these used 2.9 vCPU-hours."]}}